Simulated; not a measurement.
{"formula": "Nb4InC3", "space_group": "P6_3/mmc", "property": "plasma frequency and Fermi velocity", "method": {"name": "r²SCAN", "program": "The DFT code and BoltzTraP2 26.3.1", "known_error": "In our tests on 28 metals, its plasma frequencies missed the measured ones by 13% in the median and were mostly too high, most of all in the magnets Fe and FeSn, at 1.7 and 2.6 times the measured."}, "notes": ["BoltzTraP2 interpolated the bands from 644 irreducible k-points. The sums over the Fermi surface are at 300 K, without spin–orbit coupling. The plasma frequency is Drude's, unscreened. All electrons are taken to have one mean free path λ, which isn't calculated. Correlations that make electrons heavier are left out."], "structure": {"cell": {"a": 3.163, "c": 24.953}, "sites": [["Nb", "4e", 0, 0, 0.1518], ["Nb", "4f", "1/3", "2/3", 0.0535], ["In", "2c", "1/3", "2/3", 0.25], ["C", "2a", 0, 0, 0], ["C", "4f", "1/3", "2/3", 0.6052]], "relaxed_in": "r²SCAN", "starting_structure": "a calculated one from the Open Quantum Materials Database"}, "values": {"plasma_frequency_eV": 3.01, "rms_fermi_velocity_1e5_m_per_s": 4.13, "resistivity_times_mean_free_path_1e-16_ohm_m2": 24.2, "lowest_plasma_frequency_eV": 1.87, "highest_plasma_frequency_eV": 3.44, "resistivity_times_mean_free_path_along_best_axis_1e-16_ohm_m2": 19.0, "resistivity_times_mean_free_path_along_worst_axis_1e-16_ohm_m2": 53.1}, "ground_state": {"method": "r²SCAN", "program": "dft", "energy_above_hull_meV_per_atom": 0, "magnetic_order": "none"}, "notes_on_the_results": {"notes": ["The plasma frequency is 3.44 eV in the ab plane and 1.87 along c, with a root mean square of 3.01. On their own k-mesh, these sums have 0.27 states per eV and atom at the Fermi level.", "The resistivity times λ is 19.0 × 10⁻¹⁶ Ω m² in the ab plane and 53.1 along c, with a harmonic mean of 24.2."]}, "run_times": {"this_property": ["r²SCAN single point with band energies, 7 runs (16 atoms, 294 k-points): from 10 s (bands at 54 k-points) to 31 s (bands at 644 k-points) on 16 vCPUs (AMD EPYC), summing to 2.2 min.", "BoltzTraP2, band interpolation and Boltzmann transport, 4 runs (16 atoms, 6 bands): from 3 s (54 irreducible k-points) to 5 s (644 irreducible k-points) on 4 vCPUs (AMD EPYC), summing to 15 s.", "Together these used 36 vCPU-minutes."]}}